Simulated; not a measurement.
{"formula": "Rb2AgAsS4", "space_group": "P-1", "property": "spin–orbit splittings at the band edges", "method": {"name": "r²SCAN with spin–orbit coupling", "program": "dft", "known_error": "In our tests on 11 semiconductors with no atom heavier than tellurium, r²SCAN's split-off energies were typically 5% under the measured ones (in Carrier and Wei, arXiv:cond-mat/0403409), while its gaps are usually too narrow, and its spin splittings have had only one test against measurement (Sakano et al., arXiv:1205.3005)."}, "notes": ["The bands, and so the gap, were made self-consistent with spin–orbit coupling, with no atom moved.", "The crystal has an inversion, which with time reversal keeps every level twofold, so no band's spins are split.", "Coordinates of k are in the reciprocal axes of the conventional cell.", "The remaining notes are on the crystal's structure and ground state.", "r²SCAN+rVV10 puts Cu's and Ag's filled d levels too high, so such a compound's gap is typically 0.6 to 1.1 eV too narrow, and can close."], "values": {"r²SCAN_gap_without_the_coupling_eV": 1.9, "r²SCAN_gap_with_the_coupling_eV": 1.9, "valence_top_at": "zone-boundary point k = (0, 0, 0.5)", "conduction_bottom_at": "Γ", "valence_spin_splitting_meV": 0, "valence_spin_splitting_coefficient_α_eV_Å": 0, "conduction_spin_splitting_meV": 0, "conduction_spin_splitting_coefficient_α_eV_Å": 0}, "structure": {"cell": {"a": 6.708, "b": 6.953, "c": 10.945, "alpha": 94.98, "beta": 108.74, "gamma": 111.09}, "sites": [["Rb", "2i", 0.0578, 0.0174, 0.306], ["Rb", "2i", 0.3472, 0.7324, 0.1023], ["Ag", "2i", 0.3017, 0.5985, 0.4159], ["As", "2i", 0.3629, 0.6442, 0.7357], ["S", "2i", 0.055, 0.5637, 0.785], ["S", "2i", 0.3295, 0.224, 0.086], ["S", "2i", 0.3311, 0.3549, 0.6188], ["S", "2i", 0.3759, 0.877, 0.614]], "relaxed_in": "r²SCAN+rVV10", "starting_structure": "a calculated one from the Open Quantum Materials Database"}, "ground_state": {"method": "r²SCAN+rVV10", "program": "dft", "energy_above_hull_meV_per_atom": 0, "magnetic_order": "none"}, "notes_on_the_results": {"notes": ["Without the coupling, neither edge is a threefold level that lies clear of the other bands, so no split-off energy is given."]}, "run_times": {"this_property": ["r²SCAN single point (16 atoms, 24 k-points): 17 s on 4 vCPUs (AMD EPYC).", "r²SCAN single point (16 atoms, 90 k-points): 14 s on 16 vCPUs (AMD EPYC).", "r²SCAN single point with band energies, 2 runs (16 atoms, 24 k-points): 9 s (bands at 21 k-points) and 17 s (bands at 105 k-points) on 16 vCPUs (AMD EPYC).", "r²SCAN+SOC single point with band energies (16 atoms, 24 k-points, with a search for the band edges over many further k-points): 19 s on 16 vCPUs (AMD EPYC).", "Together these used 17 vCPU-minutes."]}}